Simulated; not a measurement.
{"formula": "ScRhO3", "space_group": "Cmcm", "property": "orbital make-up of the electronic states", "method": {"name": "r²SCAN, with Löwdin's projections of the states", "program": "our DFT code", "known_error": "In our tests on 61 crystals, our DFT code and VASP agreed within 0.05 eV on a centre and 1 point on a share nine times in ten, but another choice of orbitals often changes a share by 10 to 60% of itself, and typically moves a centre by 0.1 eV, or by 0.3 for an early metal's d and 0.7 for a metal's p."}, "notes": ["Our DFT code projects the states on free atoms' orbitals, made orthogonal by Löwdin's method, and our own script averages over energy, so counts and shares are approximate.", "A shell's centre is the mean energy of the middle 80% of its filled states, over all its element's atoms, and its marks are the means around their 10% and 90% points. Its count includes its share of the bonds, so a formally empty shell has one too.", "What a shell has below the lowest energy that is counted, as in the 2s bands of N, O and F, is left out, so its count can be short.", "Energies are from the valence-band top, and states are counted down to −12 eV. A shell may have gaps between its marks, so its centre is a mean and needn't be a level. Weight in a distant band can pull a mark far out, and the centre too.", "The shares of the highest filled and the lowest empty state are means over any states that are degenerate with them. Those within 0.3 eV can differ, since a flatter band nearby can outweigh that state.", "The rest of the states lies in shells that aren't named, such as most elements' outer s, or in no orbital, as between the atoms. Most metals' empty p shells aren't projected on, so their neighbours' counts and shares take in part of that weight.", "The d shell of Sc is wide enough to take in part of the neighbours' states, so its weight in the filled states can be too high.", "The remaining notes are on the crystal's structure and ground state.", "In our tests on compounds of Rh, Ir, Pd, Pt or Au with oxygen or a halogen, the gap in r²SCAN was typically 30 to 50% narrower than HSE06's, which may itself be too wide."], "caution": "The crystal's structure or ground state is in some doubt; see the notes after the results.", "values": {"filled_shells": {"Sc 3d": {"electrons_per_atom": 1.2, "centre_eV": -4.29, "lower_mark_eV": -6.6, "upper_mark_eV": -1.3}, "Rh 4d": {"electrons_per_atom": 7.3, "centre_eV": -2.56, "lower_mark_eV": -6.3, "upper_mark_eV": -0.3}, "O 2p": {"electrons_per_atom": 4.9, "centre_eV": -4.27, "lower_mark_eV": -6.5, "upper_mark_eV": -1.5}}, "shares_within_0.3_eV_of_the_valence_band_top_percent": {"Rh 4d": 64, "O 2p": 31, "Sc 3d": 3, "the rest": 2}, "shares_within_0.3_eV_of_the_conduction_band_bottom_percent": {"Rh 4d": 55, "O 2p": 21, "Sc 3d": 17, "the rest": 7}, "shares_of_the_highest_filled_state_percent": {"Rh 4d": 63, "O 2p": 33, "Sc 3d": 1, "the rest": 3}, "shares_of_the_lowest_empty_state_percent": {"Rh 4d": 53, "Sc 3d": 27, "O 2p": 20}}, "structure": {"cell": {"a": 3.039, "b": 9.497, "c": 6.979}, "sites": [["Sc", "4c", 0, 0.2472, 0.25], ["Rh", "4a", 0, 0, 0], ["O", "4c", 0, 0.8968, 0.25], ["O", "8f", 0, 0.3586, 0.5549]], "relaxed_in": "r²SCAN", "starting_structure": "a calculated one from the Alexandria database"}, "ground_state": {"method": "r²SCAN", "program": "our DFT code", "energy_above_hull_meV_per_atom": 42, "magnetic_order": "none"}, "notes_on_the_results": {"notes": ["The remaining notes are on the crystal's structure and ground state.", "Another structure of this formula, one from the Materials Project in space group P2_1/c, lies 40 meV per atom below the crystal."]}, "run_times": {"this_property": ["Our DFT code, r²SCAN single point with density of states (10 atoms, 324 k-points, 2,888-point k-mesh for the density of states): 24 s on 16 vCPUs (Intel Xeon)."]}}